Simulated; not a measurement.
{"conductor": "MoP (WC type)", "space_group": "P-6m2 (187)", "shape": "a free-standing (11-20) film", "atoms_in_the_bare_cut's_repeat": "Mo4P4", "cover_on_the_upper_face": "H", "nominal_thickness_nm_at_r²SCAN's_lattice": 0.65, "series": ["The (11-20) films of MoP (WC type), with H on the upper face", "Covers on the 0.65 nm (11-20) film of MoP (WC type)"], "about": "The ballistic conductance counts the channels that are open along the current, with the atoms at rest. It's the most that this perfect periodic structure could pass, with ideal contacts, and isn't a resistivity: a real line conducts far less once it's longer than a mean free path, and roughness can scatter its surface's states most.", "method": "Plane-wave PAW DFT in VASP, in r²SCAN, PBEsol and RPBE, at 450 eV, with the datasets H, P and Mo_pv, about 13 Å of vacuum and no dipole correction. The structure is r²SCAN's, and in PBEsol and RPBE it's scaled evenly to that method's own bulk volume, without being relaxed again. The self-consistent run, which gives the work function, has a Gaussian smearing of 0.06 eV, and k-points that span 60 Å or more. In its fixed potential we took the bands and their slopes at 1167 k-points in r²SCAN, on a mesh that is 3 times as fine near the Fermi level. Our own script then continued each level linearly across its cell of that mesh, found the chemical potential at 300 K, and averaged the number of open channels over the electrons' energies. The bulk's values are calculated likewise, along the same direction. The nominal thickness is that of a layer that holds the conductor's atoms at the bulk's mean volume for an atom. The adsorption energy is over the bare film and half of a molecule of H2, at 0 K and with no zero-point energy, so a negative one binds. 1 fΩ m² is 10⁻¹⁵ Ω m², and one quantum is 77.5 µS.", "structure_found_by": "It's a flat cut through the crystal. It keeps r²SCAN's bulk lattice along its plane, in the shortest repeat. PBEsol relaxed all its atoms, both as cut and from a shaken start with no symmetry. The shaken one ended no lower, to within 5 meV, so r²SCAN then relaxed the other. Longer repeats and other packings weren't searched, so it needn't be the lowest form, and a real film might reconstruct or break up. One H atom in each repeat was then set on the upper face at 6 places in turn, and the whole film was shaken and relaxed in PBEsol. Those ended up to 0.42 eV apart, and r²SCAN relaxed the lowest, in any symmetry that it nearly had and that cost it no energy. It did the same for the next that was over 0.02 eV higher, and this is the lower of the two. Other coverages, other orders and starts beneath the face weren't tried. The cover has one atom in each repeat of the bare film, or 5.6 per nm². It's perfectly ordered, so it changes the bands but scatters nothing. Its atoms lie 3.2 Å apart, in rows that are 5.6 Å apart and run at 0° to [0001] and 90° to [1-100]. r²SCAN's relaxation has 0.1 eV of smearing, and k-points that span 40 Å or more. With those it also tried a start with parallel moments and one with mixed signs, and larger moments where a start didn't settle. The cell is 0.016 eV lower with moments, so it was relaxed again with them, and the other methods start from those. Each method's final run also started from larger moments, whose state is taken, with no further relaxation, if it's over 3 meV lower. Another magnetic order may be lower still.", "tests": "Our sums gave free electrons' exact conductance within 1% in one, two and three dimensions, but they can miscount at a node or a small gap, usually upwards, unless the mesh there is very fine. Several metals' bulk conductances are within about 1% of those that a second code, our DFT code, gave by another method, and CoSi's and CuAl2's within 3%. A finer mesh moved most tested bulks' by at most about 1%. In seven films, of Cu, Ru, Mo, NiAl, MoP, CoSi and NbAs, a cutoff of 600 eV, 5 Å more vacuum, denser k-points or a finer mesh for the bands moved r²SCAN's conductance by at most 1.1%, its excess energy by 0.4% and its work function by 0.03 eV (0.7%). ", "lab_check": "The conductance hasn't been checked against measurements. The work functions missed our check, on 24 clean faces of ten elements, in films of 1.5 nm or more, against Derry, Kern and Worth's recommended values (as arXiv:1902.07811 quotes them). On average r²SCAN's were 0.28 eV (5.9%) off, PBEsol's 0.20 eV (4.2%) and RPBE's 0.41 eV (8.7%), mostly too low, where our mark was 5%. Their changes between faces were 38 to 43% off, against a mark of 35%, though about 89% had the right sign.", "doubts": ["Some of these results are doubtful; see the notes after them."], "results": {"r²SCAN": {"ballistic_conductance_along": {"[0001]": {"in_quanta_of_2e2_over_h_per_nm_of_width": 3.91, "per_area_of_the_cross_section_per_fOhm_m2": 0.468, "the_bulk's_per_fOhm_m2": 0.734, "over_the_bulk's": 0.637, "over_the_bare_film's": 0.837, "quanta_with_the_chemical_potential_shifted_by_eV": {"-0.2": 4.69, "-0.1": 4.5, "+0.1": 4.48, "+0.2": 5.57}, "percent_in_the_up_spin": 50, "conductivity_over_the_bulk's_if_all_states_had_one_lifetime": 0.365}, "[1-100]": {"in_quanta_of_2e2_over_h_per_nm_of_width": 2.49, "per_area_of_the_cross_section_per_fOhm_m2": 0.298, "the_bulk's_per_fOhm_m2": 0.593, "over_the_bulk's": 0.503, "over_the_bare_film's": 0.972, "quanta_with_the_chemical_potential_shifted_by_eV": {"-0.2": 2.27, "-0.1": 2.72, "+0.1": 2.41, "+0.2": 3.17}, "percent_in_the_up_spin": 52, "conductivity_over_the_bulk's_if_all_states_had_one_lifetime": 0.19}}, "density_of_states_at_the_chemical_potential_per_eV_and_atom_of_the_conductor": 0.471, "the_bulk's_density_of_states": 0.369, "mean_of_the_two_faces'_work_functions_eV": 4.78, "adsorption_energy_eV_per_atom": -0.58, "moments_in_the_atoms'_spheres_muB": {"least": -0.02, "most": 0.43, "sum": 0.44}}, "PBEsol": {"lengths_scaled_by": 0.993, "ballistic_conductance_along": {"[0001]": {"in_quanta_of_2e2_over_h_per_nm_of_width": 5.13, "per_area_of_the_cross_section_per_fOhm_m2": 0.619, "the_bulk's_per_fOhm_m2": 0.758, "over_the_bulk's": 0.816, "over_the_bare_film's": 0.928, "quanta_with_the_chemical_potential_shifted_by_eV": {"-0.2": 5.61, "-0.1": 5.97, "+0.1": 4.65, "+0.2": 5.79}, "percent_in_the_up_spin": 49, "conductivity_over_the_bulk's_if_all_states_had_one_lifetime": 0.422}, "[1-100]": {"in_quanta_of_2e2_over_h_per_nm_of_width": 3.33, "per_area_of_the_cross_section_per_fOhm_m2": 0.401, "the_bulk's_per_fOhm_m2": 0.62, "over_the_bulk's": 0.647, "over_the_bare_film's": 1.03, "quanta_with_the_chemical_potential_shifted_by_eV": {"-0.2": 2.56, "-0.1": 3.05, "+0.1": 2.65, "+0.2": 3.54}, "percent_in_the_up_spin": 50, "conductivity_over_the_bulk's_if_all_states_had_one_lifetime": 0.223}}, "density_of_states_at_the_chemical_potential_per_eV_and_atom_of_the_conductor": 0.792, "the_bulk's_density_of_states": 0.384, "mean_of_the_two_faces'_work_functions_eV": 4.77, "adsorption_energy_eV_per_atom": -0.69, "moments_in_the_atoms'_spheres_muB": {"least": 0.0, "most": 0.12, "sum": 0.16}}, "RPBE": {"lengths_scaled_by": 1.0061, "ballistic_conductance_along": {"[0001]": {"in_quanta_of_2e2_over_h_per_nm_of_width": 4.63, "per_area_of_the_cross_section_per_fOhm_m2": 0.551, "the_bulk's_per_fOhm_m2": 0.737, "over_the_bulk's": 0.748, "over_the_bare_film's": 0.855, "quanta_with_the_chemical_potential_shifted_by_eV": {"-0.2": 5.37, "-0.1": 5.34, "+0.1": 4.87, "+0.2": 5.56}, "percent_in_the_up_spin": 48, "conductivity_over_the_bulk's_if_all_states_had_one_lifetime": 0.409}, "[1-100]": {"in_quanta_of_2e2_over_h_per_nm_of_width": 2.94, "per_area_of_the_cross_section_per_fOhm_m2": 0.35, "the_bulk's_per_fOhm_m2": 0.597, "over_the_bulk's": 0.586, "over_the_bare_film's": 0.967, "quanta_with_the_chemical_potential_shifted_by_eV": {"-0.2": 2.42, "-0.1": 2.93, "+0.1": 2.84, "+0.2": 3.34}, "percent_in_the_up_spin": 49, "conductivity_over_the_bulk's_if_all_states_had_one_lifetime": 0.216}}, "density_of_states_at_the_chemical_potential_per_eV_and_atom_of_the_conductor": 0.641, "the_bulk's_density_of_states": 0.408, "mean_of_the_two_faces'_work_functions_eV": 4.6, "adsorption_energy_eV_per_atom": -0.4, "moments_in_the_atoms'_spheres_muB": {"least": -0.01, "most": 0.27, "sum": 0.31}}, "PBEsol+SOC": {"no_result": "It's magnetic in PBEsol, and we added spin–orbit coupling only where there are no moments."}}, "agreement_on_the_conductance_per_area": {"[0001]": {"range_across_methods_as_percent_of_their_mean": 28, "it_is": "below the bulk's in every method"}, "[1-100]": {"range_across_methods_as_percent_of_their_mean": 29, "it_is": "below the bulk's in every method"}}, "inside_the_film": {"about": "In r²SCAN. The shares of the conductance along [0001] weigh each state by its projections on the atoms' spheres, which favour d orbitals.", "layers": 4, "spacings_of_the_top_layers_in_the_bulk_and_here_A": [[1.618, 1.604], [1.618, 1.597], [1.618, 1.547]], "the_cover": {"atoms_per_nm2": 5.6, "height_over_the_conductor's_highest_atom_A": 0.72, "bonds_within_1.25_times_its_shortest_A": {"Mo": [1.96, 1.96]}, "percent_of_the_conductance": 0.3}, "percent_of_the_conductance_by_layer_from_the_top": [["MoP", 26.7], ["MoP", 19.4], ["MoP", 22.0], ["MoP", 31.7]]}, "structure_in_r²SCAN": {"repeat_A": [[3.1801, 0.0, 0.0], [0.0, 5.6048, 0.0]], "currents'_directions": {"[0001]": [1.0, 0.0, 0.0], "[1-100]": [0.0, 1.0, 0.0]}, "atoms_A": [["P", 1.605, 4.709, 7.241], ["Mo", 0.015, 2.901, 7.651], ["P", 1.605, 1.763, 8.978], ["Mo", 0.015, -0.114, 9.007], ["P", 1.605, 4.562, 10.586], ["Mo", 0.015, 2.715, 10.593], ["P", 1.605, 1.864, 12.319], ["Mo", 0.015, 0.011, 12.067], ["H", 1.605, 5.002, 13.043]], "their_moments_muB": [0.0, -0.01, 0.0, 0.0, -0.01, 0.04, -0.02, 0.44, -0.01]}, "notes_on_the_results": {"doubts": ["It has moments in r²SCAN, unlike the bulk in these runs. r²SCAN tends to overestimate a metal's moments, so they may be too large or spurious.", "The methods differ by over half on the largest moment, which is part of their spread."]}, "run_times": ["r²SCAN relaxation of a bulk crystal, in VASP, 2 runs (2 atoms): 23 to 80 s each on 16 vCPUs (AMD EPYC).", "r²SCAN bands of a bulk crystal, in VASP (2 atoms): 307 s on 16 vCPUs (AMD EPYC).", "PBEsol relaxation of a bulk crystal, in VASP, 2 runs (2 atoms): 12 to 25 s each on 16 vCPUs (AMD EPYC).", "PBEsol bands of a bulk crystal, in VASP (2 atoms): 85 s on 16 vCPUs (Intel Xeon).", "RPBE relaxation of a bulk crystal, in VASP, 2 runs (2 atoms): 9 to 28 s each on 16 vCPUs (AMD EPYC).", "RPBE bands of a bulk crystal, in VASP (2 atoms): 112 s on 16 vCPUs (AMD EPYC).", "PBEsol bands with spin–orbit coupling of a bulk crystal, in VASP (2 atoms): 344 s on 16 vCPUs (AMD EPYC).", "PBEsol relaxation of a film, in VASP, 10 runs (8 to 9 atoms): 30 to 871 s each on 16 vCPUs (AMD EPYC, Intel Xeon).", "r²SCAN relaxation of a film, in VASP, 4 runs (8 to 9 atoms): 360 to 750 s each on 16 vCPUs (AMD EPYC, Intel Xeon).", "r²SCAN single point of a film, in VASP, 9 runs (8 to 9 atoms): 269 to 2,917 s each on 16 vCPUs (AMD EPYC, Intel Xeon).", "r²SCAN bands of a film, in VASP, 2 runs (8 to 9 atoms): 3,081 to 7,886 s each on 16 vCPUs (AMD EPYC, Intel Xeon).", "r²SCAN single point of a bulk crystal, in VASP (2 atoms): 235 s on 16 vCPUs (AMD EPYC).", "PBEsol bands of a film, in VASP, 2 runs (8 to 9 atoms): 1,788 to 4,365 s each on 16 vCPUs (AMD EPYC).", "PBEsol single point of a bulk crystal, in VASP (2 atoms): 44 s on 16 vCPUs (Intel Xeon).", "RPBE bands of a film, in VASP, 2 runs (8 to 9 atoms): 1,386 to 3,710 s each on 16 vCPUs (AMD EPYC, Intel Xeon).", "RPBE single point of a bulk crystal, in VASP (2 atoms): 84 s on 16 vCPUs (Intel Xeon).", "PBEsol bands with spin–orbit coupling of a film, in VASP (8 atoms): 10,921 s on 16 vCPUs (Intel Xeon).", "PBEsol relaxation of a film, in VASP, which ended unfinished (9 atoms): 1,222 s on 16 vCPUs (AMD EPYC).", "r²SCAN relaxation of a molecule, in VASP, 2 runs (2 atoms): 26 to 31 s each on 16 vCPUs (AMD EPYC).", "r²SCAN single point of a molecule, in VASP (2 atoms): 12 s on 16 vCPUs (AMD EPYC).", "PBEsol single point of a film, in VASP, 2 runs (8 to 9 atoms): 112 to 200 s each on 16 vCPUs (AMD EPYC).", "PBEsol relaxation of a molecule, in VASP, 2 runs (2 atoms): 6 to 11 s each on 16 vCPUs (AMD EPYC, Intel Xeon).", "PBEsol single point of a molecule, in VASP (2 atoms): 7 s on 16 vCPUs (AMD EPYC).", "RPBE single point of a film, in VASP, 2 runs (8 to 9 atoms): 139 to 398 s each on 16 vCPUs (AMD EPYC).", "RPBE relaxation of a molecule, in VASP, 2 runs (2 atoms): 6 to 25 s each on 16 vCPUs (AMD EPYC).", "RPBE single point of a molecule, in VASP (2 atoms): 8 s on 16 vCPUs (AMD EPYC)."]}